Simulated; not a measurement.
{"formula": "K2Cu2NpSe4", "space_group": "C2/m", "property": "Mössbauer parameters", "of": {"nucleus": "237Np"}, "method": {"name": "r²SCAN+rVV10", "program": "dft", "known_error": "In our tests its isomer shifts missed 6 measured ones by 6 mm/s on average, of a range of 92."}, "notes": ["The parameters are for atoms at rest. They are calculated with harder PAW data than usual. Velocities are for the γ ray of 59.54 keV. The coupling is eQVzz, for the ground level's tabulated quadrupole moment Q of +3886 mb (Stone, IAEA, INDC(NDS)-0833, 2021).", "The isomer shift is against NpAl₂, from the density at the nucleus by a straight line that is fitted to the measured shifts of 6 sites. So few sites, of which only one is in a metal, make the known error itself unsure. The one of Np(VI) was missed by 16 mm/s when it was left out of the fit. We haven't compared this nucleus's calculated couplings with measured ones.", "Spin–orbit coupling is left out, which can move the gradients at and beside Np. In our tests it moved some heavy elements' by next to nothing, and Bi's in Bi₂Se₃ by over half.", "The gradients are those of the magnetic state, whose order, uneven filling of the orbitals or slight distortion can give a site a gradient or an asymmetry that the structure's symmetry forbids.", "The remaining notes are on the crystal's structure and ground state.", "A partly filled 5f shell has several states in r²SCAN, and a calculation can end in one that is up to 0.1 eV per atom above the lowest, with another gap and another ranking of the magnetic orders.", "The ground state's moments on neptunium are the spins alone, without the orbital moments that spin–orbit coupling brings. The real moments on neptunium, and their order, may be quite different, or they may vanish.", "r²SCAN puts the filled 5f levels of neptunium too high and the empty ones too low, so the real gap may be much wider than r²SCAN's.", "r²SCAN+rVV10 can choose the wrong magnetic order, or give one to a crystal that really has none."], "caution": "The crystal's structure or ground state is in some doubt; see the notes after the results.", "values": {"sites": {"Np": {"isomer_shift_mm_per_s": 4, "quadrupole_coupling_mm_per_s": null}}}, "structure": {"cell": {"a": 14.753, "b": 4.066, "c": 7.793, "beta": 109.86}, "sites": [["K", "4i", 0.1354, 0, 0.5627], ["Cu", "4i", 0.3174, 0, 0.0113], ["Np", "2a", 0, 0, 0], ["Se", "4i", 0.2011, 0, 0.1812], ["Se", "4i", 0.4788, 0, 0.2396]], "relaxed_in": "r²SCAN+rVV10", "starting_structure": "a calculated one from the Alexandria database"}, "ground_state": {"method": "r²SCAN+rVV10", "program": "dft", "energy_above_hull_meV_per_atom": 0, "magnetic_order": "antiferromagnetic", "kind_of_order_is_decided_in_this_method": false}, "notes_on_the_results": {"notes": ["At Np the calculation gives a quadrupole coupling eQVzz of +7.98 mm/s, from Vzz = +4.08 at 53° to its shortest bond (to Se) and η = 0.52, with Vzz in 10²¹ V/m².", "No quadrupole coupling is given as a value, since the f shell may be partly filled, and this calculation can't be relied on for which of its orbitals are filled.", "No hyperfine field is given, since at Np it usually comes mostly from the 5f electrons' orbital moment, which needs spin–orbit coupling.", "The remaining notes are on the crystal's structure and ground state.", "The magnetic order is undecided, since the lowest states are too close to rank with confidence.", "The gap depends on the order: in r²SCAN+rVV10 and on the same k-points, another state, with a net moment of 3.0 μB per formula unit, has a gap that is 0.10 eV narrower."]}, "run_times": {"this_property": ["r²SCAN+rVV10 single point with electric field gradients (18 atoms, 100 k-points, spin-polarised, 800 eV cutoff): 3.2 min on 16 vCPUs (Intel Xeon)."]}}